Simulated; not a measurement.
{"formula": "Pt2HfSi", "space_group": "Cmcm", "property": "surface energy and work function", "of": {"face": "(0 0 1)", "terminations": ["Pt, with Pt at 0.65 Å beneath it as cut", "HfSi, with Pt at 1.39 Å beneath it as cut"]}, "method": {"name": "r²SCAN on a slab", "program": "dft", "known_error": "In our r²SCAN tests, work functions were 0.2 eV too low on average and up to 0.7 (37 faces of 16 crystals), and five elements' mean surface energies within 21% of measurement; compounds' are untested."}, "notes": ["The surface stress is rough: in our test on one face of a metal, it went from 0.8 to 1.9 N/m with the mesh and the thickness.", "The cut breaks 27.0 Pt–Hf (2.91 to 3.24 Å), 16.2 Pt–Si (2.43 to 2.51 Å), 5.4 Hf–Hf (3.61 Å) and 5.4 Pt–Pt (2.78 Å) bonds per nm², for the two new faces together.", "The slab's two sides differ, so its energy and stress are their means, and any pair of numbers is in the order of the terminations.", "The slab is bare and stoichiometric. A learned potential (PET-OMat) chose its cut and starting positions, from which r²SCAN relaxed it, with its middle held. A reconstruction may have been missed, and no other thickness was tried.", "The values leave out spin–orbit coupling."], "structure": {"cell": {"a": 3.839, "b": 9.633, "c": 6.875}, "sites": [["Pt", "8f", 0, 0.1389, 0.0477], ["Hf", "4c", 0, 0.4422, 0.25], ["Si", "4c", 0, 0.7258, 0.25]], "relaxed_in": "r²SCAN", "starting_structure": "a calculated one from the Open Quantum Materials Database", "slab": {"atoms": 16, "thickness_A": 13.7, "surface_cell": {"a": 3.84, "b": 5.18, "gamma": 68.3}}}, "values": {"mean_surface_energy_J_per_m2": 2.28, "work_function_eV": [4.67, 4.18], "mean_tensile_surface_stress_averaged_over_directions_N_per_m": 1.4, "outer_atoms_move_out_from_slab_middle_A": [{"Pt": -0.18}, {"Hf": -0.28, "Si": 0.16}]}, "ground_state": {"method": "r²SCAN", "program": "dft", "energy_above_hull_meV_per_atom": 12, "magnetic_order": "none"}, "run_times": {"this_property": ["The learned potential PET-OMat, first guess at the structure, which DFT may not use (8 atoms): 8 s on 4 vCPUs (Intel Xeon).", "The learned potential PET-OMat, screening and relaxations of candidate slabs, 3 runs (at most 112 atoms): from 31 s (1 face) to 2.6 min (14 faces) on 16 vCPUs (AMD EPYC), summing to 3.7 min.", "r²SCAN relaxation in a fixed cell, 3 runs (cell with vacuum): from 53 s (48 atoms, 24 k-points, 5 steps) to 98 s (40 atoms, 28 k-points, 5 steps) on 16 vCPUs, summing to 3.8 min.", "r²SCAN single point, 6 runs: from 15 s (8 atoms, 2,250 k-points) to 2.5 min (40 atoms, 66 k-points, cell with vacuum) on 16 vCPUs, summing to 7.1 min.", "Together these used 3.9 vCPU-hours.", "These runs were for 3 cuts of its faces together."]}}